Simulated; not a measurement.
{"formula": "Cs4HgSb2", "space_group": "R-3m", "property": "relaxed structure and formation energy", "method": {"name": "r²SCAN+rVV10", "program": "our DFT code"}, "notes": ["A learned potential took the relaxation's first steps, and DFT finished it. No distortion of lower symmetry was looked for, except any that an order of spins or orbitals brings, so the crystal may be unstable against one.", "The values with spin–orbit coupling rest on a further run, with no atom moved. All the others leave it out. In our tests on six compounds, our DFT code and VASP differed by 0.01 eV per atom on average in the coupling's effect on the formation energy.", "The hull is built from a list of measured and predicted phases of these elements, in the same method. Most of those were relaxed by a learned potential and then loosely by DFT, which in a few left the potential's cell as it was.", "A label such as Cs1 counts that element's sites, in the structure's order.", "The formation energy is relative to bcc Cs, solid Hg and rhombohedral Sb.", "Our list of phases has no other structure of this formula, so none was compared.", "Without spin–orbit coupling, a narrow gap in r²SCAN+rVV10 of a compound of Sb, Te, Hg or Tl can be too wide as well as too narrow."], "values": {"formation_energy_eV_per_atom": -0.593, "energy_above_hull_meV_per_atom": 0, "cohesive_energy_eV_per_atom": 1.94, "band_gap_eV": 1.08, "gap_is_direct": false, "least_direct_gap_eV": 1.31, "density_g_per_cm3": 4.33, "volume_Å3_per_atom": 53.44, "magnetic_order": "none", "formation_energy_with_spin_orbit_eV_per_atom": -0.606, "band_gap_with_spin_orbit_eV": 1.05, "least_direct_gap_with_spin_orbit_eV": 1.15, "dimensions_of_bonding": 3, "is_polar": false, "nearest_neighbours_Å": {"Hg–Sb": 2.66, "Cs–Sb": 3.78, "Cs–Hg": 3.94}, "neighbours": {"Cs1": "4 Sb (1 at 3.78 and 3 at 3.94 Å) and 6 Cs (3 at 4.48 and 3 at 4.57 Å)", "Cs2": "3 Hg at 3.94 Å, 3 Sb at 3.97 Å and 6 Cs (3 at 4.54 and 3 at 4.57 Å)", "Hg": "2 Sb at 2.66 Å (180° apart) and 6 Cs at 3.94 Å", "Sb": "1 Hg at 2.66 Å and 7 Cs (1 at 3.78, 3 at 3.94 and 3 at 3.97 Å)"}, "lowest_mixture_of_other_formulas": [{"formula": "Cs2Sb", "space_group": "Pnma", "share_of_atoms": 0.768, "formation_energy_eV_per_atom": -0.616, "structure_is_from": "the Materials Project"}, {"formula": "Cs5Hg19", "space_group": "I4/m", "share_of_atoms": 0.143, "formation_energy_eV_per_atom": -0.244, "structure_is_from": "the Materials Project"}, {"formula": "CsHgSb", "space_group": "P-6m2", "share_of_atoms": 0.089, "formation_energy_eV_per_atom": -0.48, "structure_is_from": "our own calculations"}], "energy_above_that_mixture_meV_per_atom": -42}, "structure": {"cell": {"a": 6.451, "c": 31.14}, "sites": [["Cs", "6c", 0, 0, 0.2067], ["Cs", "6c", 0, 0, 0.3749], ["Hg", "3a", 0, 0, 0], ["Sb", "6c", 0, 0, 0.0853]], "relaxed_in": "r²SCAN+rVV10", "before_relaxation": {"source": "a calculated one from the Open Quantum Materials Database", "space_group": "R-3m", "cell": {"a": 6.583, "c": 31.482}, "sites": [["Cs", "6c", 0, 0, 0.2075], ["Cs", "6c", 0, 0, 0.3801], ["Hg", "3a", 0, 0, 0], ["Sb", "6c", 0, 0, 0.0859]]}}, "notes_on_the_results": {"notes": ["The relaxed crystal is itself among the listed phases, one from OQMD.", "No moments survive from a start with parallel spins.", "The band gap is indirect, from the zone-boundary point k = (0.5, 0, 0.5) to Γ. The least direct gap lies at Γ. Here k is in the reciprocal axes of the conventional cell."], "on_the_method": {"known_error": "On compounds with a large volume per atom in our tests, it missed measured formation enthalpies by 0.06 eV per atom and volumes by 1.7% on average. Its competing phases and elements may have used any of our builds. Put on one zero, their energies agreed within 0.13 meV per atom in nine of ten, but about one magnetic run in fifty ended in another state."}}, "run_times": {"relaxation_and_ground_state": ["The learned potential PET-MAD, first guess at the structure, which DFT may not use (7 atoms): 9 s on 4 vCPUs (AMD EPYC).", "Our DFT code, r²SCAN+rVV10 single point, 2 runs (7 atoms): 6 s (36 k-points, spin-polarised) and 7 s (25 k-points) on 4 vCPUs (AMD EPYC).", "Our DFT code, r²SCAN+rVV10 relaxation (7 atoms, 36 k-points, 6 steps): 15 s on 4 vCPUs (AMD EPYC).", "Our DFT code, r²SCAN+rVV10 relaxation (7 atoms, 108 k-points, 2 steps): 6 s on 16 vCPUs (AMD EPYC).", "Our DFT code, r²SCAN+rVV10 single point with band energies, 2 runs (7 atoms, 36 k-points): 8 s (bands at 19 k-points) and 10 s (bands at 40 k-points) on 4 vCPUs (AMD EPYC).", "Our DFT code, r²SCAN+rVV10+SOC single point with band energies (7 atoms, 25 k-points, bands at 10 k-points): 7 s on 16 vCPUs (AMD EPYC).", "Together these used 7.1 vCPU-minutes."]}}